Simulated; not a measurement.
{"formula": "Sr3As4", "space_group": "Fdd2", "property": "point defect", "of": {"defect": "As vacancy", "site": ["As", "16b", 0.0859, 0.3299, 0.4811]}, "method": {"name": "HSE06 supercell at one k-point, with the atoms held where r²SCAN+rVV10 left them after a search in PBEsol, and corrected for its size", "program": "VASP 6.6.1, with our DFT code for the band gap and the permittivities, and pydefect 0.10.1 for the correction", "known_error": "This sort of defect wasn't checked systematically, but donors' levels deeper than 0.1 eV were 0.3 eV from measured ones on average, and anion vacancies' 0.5 eV."}, "notes": ["A shallow level's depth isn't the hybrid's own, since the model takes its mass and permittivity from the study in r²SCAN."], "caution": "Some of these results are doubtful; see the notes after them.", "structure": {"cell": {"a": 14.845, "b": 17.854, "c": 5.975}, "sites": [["Sr", "8a", 0, 0, 0], ["Sr", "16b", 0.002, 0.1672, 0.4745], ["As", "16b", 0.0859, 0.3299, 0.4811], ["As", "16b", 0.0859, 0.4978, 0.001]], "relaxed_in": "r²SCAN+rVV10", "starting_structure": "a measured one from the Crystallography Open Database"}, "values": {"host_band_gap_eV": 1.14, "stable_charges": [1, 0], "further_charges_may_be_stable": true, "transition_levels": [{"charges": "+1/0", "above_valence_band_eV": 1.12, "below_conduction_band_eV": 0.03, "kind": "shallow donor"}]}, "ground_state": {"method": "r²SCAN+rVV10", "program": "our DFT code", "energy_above_hull_meV_per_atom": 0, "magnetic_order": "none"}, "notes_on_the_results": {"notes": ["Charges from +3 to −1 were calculated, in a supercell of 56 atoms whose images lie 12.0 Å apart. There, at one mean-value k-point, away from Γ, VASP relaxed eight defect structures with PBEsol, and then, with r²SCAN+rVV10, the best at each charge that the defect held. A relaxation stops, often at its first step in the second functional, once it is predicted to gain under 4 meV more in the first or 8 meV in the second, and that gain is counted. One that runs out of steps may have up to 50 meV left. The size correction (after Kumagai and Oba) uses a static permittivity of 13.5 to 18.7 by axis. Of two sites it is on the one that is lowest at a charge of +1, by 0.65 eV in PBEsol. Its other charges were started only there, and on another site its levels may differ.", "VASP then ran HSE06 on two of the defect's structures and on the perfect cell, with the atoms held. Those are the states that were stable in r²SCAN or might become so, and the hybrid hasn't tested any other charge. The valence-band top is the perfect cell's highest level, moved by r²SCAN's step from its k-point to the true top, and the gap of 1.1 eV is HSE06's by our DFT code.", "As the Fermi level rises through the gap, the defect's charge seems to go from +1 to 0. (+1/0) is shallow: no deeper state of its electron was found, and a hydrogen-like model with a calculated band mass of 0.44 free-electron masses binds it by roughly 0.025 eV. No negative state was found to be stable in the gap.", "Counting from the valence-band top, the study from r²SCAN+rVV10's energies, in the same gap, has (+1/0) shallow, about 0.025 eV from the conduction-band bottom by a hydrogen-like model.", "At a charge of +1, its nearest As (at first 2.47 Å away) moves about 0.15 Å inwards.", "In HSE06 some of the charge is in a band at a charge of 0, so that state is left out.", "These further numbers aren't settled. A state at a charge of 0 isn't counted, since some of the charge is in a band. If it is counted, then by HSE06's own states, at +1 and 0, (+1/0) lies 0.07 eV inside the conduction band. The energy of so spread an electron depends on the cell. At its one k-point, the perfect crystal's lowest empty level lies 0.26 eV above the conduction-band bottom, and the electron gains up to 0.08 eV by exchange with itself.", "The study in r²SCAN has these doubts, which the hybrid hasn't tested. A separate search, for the crystal's doping limits, found this defect lower, with a formation energy at the valence-band top of 1.77 eV at a charge of −1, though perhaps on another site. So a stable charge or a level may be missing or wrong here.", "The remaining notes are on the crystal's structure and ground state.", "At its size, the gap in r²SCAN+rVV10 is typically 20 to 40% too narrow, by our tests, and can be under half the real one."]}, "run_times": {"this_property": ["Our DFT code, r²SCAN single point, 2 runs (14 atoms): 14 s (24 k-points) and 41 s (160 k-points) on 4 vCPUs (AMD EPYC).", "Our DFT code, r²SCAN single point with band energies (14 atoms, 81 k-points, bands at 89 k-points): 86 s on 16 vCPUs (Intel Xeon).", "Our DFT code, r²SCAN single point with band energies, 2 runs (14 atoms): 36 s (75 k-points, bands at 4 k-points) and 38 s (81 k-points, bands at 18 k-points) on 4 vCPUs (AMD EPYC).", "Our DFT code, HSE06 single point with band energies (14 atoms, 45 k-points, bands at 3 k-points): 6.7 min on 16 vCPUs (Intel Xeon).", "Our DFT code, r²SCAN DFPT Γ-point phonons, permittivity and Born charges with their ground state (14 atoms, 81 k-points, further k-points of its own for the field's response): 3.0 min on 16 vCPUs (AMD EPYC).", "pydefect, finite-size charge corrections, 8 runs: 2 to 3 s each on 4 vCPUs, summing to 17 s.", "Its runs, timed or not, include those on the perfect crystal, and the semilocal search for the defect's structures."]}}